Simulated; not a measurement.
{"formula": "InB5O8(OH)2", "space_group": "C2", "property": "electric field gradients and quadrupole couplings", "method": {"name": "r²SCAN", "program": "dft", "known_error": "In our tests on 74 crystals, 83 quadrupole couplings of various elements lay typically 10% from the measured ones, and within 25% four times in five, though small ones can be far off."}, "notes": ["The gradients are for atoms at rest. Vzz is the tensor's principal value of largest size. A coupling is the size of eQVzz/h, for the isotope's tabulated quadrupole moment Q (Stone, IAEA, INDC(NDS)-0833, 2021). A site's number counts its element's sites in the structure's order.", "Spin–orbit coupling is left out, which can move the gradients at and beside In. In our tests it moved some heavy elements' by next to nothing, and Bi's in Bi₂Se₃ by over half.", "Our tests had no ²H. Where water or a CH₃, NH₃ or NH₄ group turns, a measured coupling is an average, and can be far smaller.", "The remaining notes are on the crystal's structure and ground state.", "The gap in r²SCAN is typically 20 to 30% too narrow, by our tests."], "caution": "Some of these results are doubtful; see the notes after them.", "structure": {"cell": {"a": 4.377, "b": 7.856, "c": 8.594, "beta": 104}, "sites": [["In", "2a", 0, 0.0009, 0], ["H", "4c", 0.2197, 0.4819, 0.4248], ["B", "2b", 0, 0.7451, 0.5], ["B", "4c", 0.0966, 0.6725, 0.2246], ["B", "4c", 0.1129, 0.343, 0.22], ["O", "4c", 0.1403, 0.646, 0.3953], ["O", "4c", 0.1831, 0.5116, 0.1558], ["O", "4c", 0.2289, 0.3207, 0.819], ["O", "4c", 0.2395, 0.7075, 0.8501], ["O", "4c", 0.2466, 0.8525, 0.6037]], "relaxed_in": "r²SCAN", "starting_structure": "a calculated one from the Materials Cloud three-dimensional crystals database, as copied in the data set Massive Atomic Diversity"}, "values": {"sites": {"In": {"Vzz_1e21_V_per_m2": -7.18, "asymmetry": 0.18, "Vzz_axis": "at 26° to its shortest bond (to O)", "isotope": "115In", "quadrupole_coupling_size_MHz": 134, "highest_NQR_line_MHz": 22.3}, "H": {"Vzz_1e21_V_per_m2": 1.23, "asymmetry": 0.39, "isotope": "2H", "quadrupole_coupling_size_MHz": 0.085, "highest_NQR_line_MHz": 0.072}, "B1": {"Vzz_1e21_V_per_m2": -0.73, "asymmetry": 0.28, "isotope": "11B", "quadrupole_coupling_size_MHz": 0.713, "highest_NQR_line_MHz": 0.361}, "B2": {"Vzz_1e21_V_per_m2": -0.27, "asymmetry": 0.2, "isotope": "11B", "quadrupole_coupling_size_MHz": 0.262, "highest_NQR_line_MHz": 0.132}, "B3": {"Vzz_1e21_V_per_m2": 0.39, "asymmetry": 0.47, "isotope": "11B", "quadrupole_coupling_size_MHz": 0.383, "highest_NQR_line_MHz": 0.198}, "O1": {"Vzz_1e21_V_per_m2": -9.82, "asymmetry": 0.92, "isotope": "17O", "quadrupole_coupling_size_MHz": 6.08, "highest_NQR_line_MHz": 1.63}, "O2": {"Vzz_1e21_V_per_m2": -11.1, "asymmetry": 0.44, "isotope": "17O", "quadrupole_coupling_size_MHz": 6.87, "highest_NQR_line_MHz": 1.99}, "O3": {"Vzz_1e21_V_per_m2": -10.4, "asymmetry": 0.56, "isotope": "17O", "quadrupole_coupling_size_MHz": 6.47, "highest_NQR_line_MHz": 1.84}, "O4": {"Vzz_1e21_V_per_m2": -9.76, "asymmetry": 0.47, "isotope": "17O", "quadrupole_coupling_size_MHz": 6.04, "highest_NQR_line_MHz": 1.74}, "O5": {"Vzz_1e21_V_per_m2": -12.8, "asymmetry": 0.2, "isotope": "17O", "quadrupole_coupling_size_MHz": 7.95, "highest_NQR_line_MHz": 2.37}}}, "ground_state": {"method": "r²SCAN", "program": "dft", "energy_above_hull_meV_per_atom": 0, "magnetic_order": "none"}, "notes_on_the_results": {"notes": ["By Löwdin's projections, In's p orbital along the axis of Vzz holds 0.37 electrons, and the two across it 0.34 each on average. These counts move charge from anions to cations, so they compare only between sites with like neighbours, and to about 0.03 electron. In our tests an imbalance of under 0.2 electron followed the gradient poorly.", "Where the asymmetry is near 1, Vzz's sign and axis say little."]}, "run_times": {"this_property": ["r²SCAN single point with electric field gradients (18 atoms, 300 k-points): 7 s on 16 vCPUs (AMD EPYC).", "r²SCAN single point (18 atoms, 300 k-points): 18 s on 16 vCPUs (AMD EPYC).", "Together these used 6.7 vCPU-minutes."]}}